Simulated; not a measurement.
{"formula": "Cs2RbAlAs2", "space_group": "Ibam", "property": "Bader charges", "method": {"name": "r²SCAN+rVV10, with Bader's analysis of the density", "program": "our DFT code", "known_error": "In our tests on over 100 crystals, our DFT code's and VASP's mean charges of an element differed by 0.01 e in the median, and by about 0.3 e at most, in perchlorates, where our DFT code's match a calculation with all the electrons."}, "notes": ["A Bader charge is not an oxidation state: in a salt it's usually smaller, and in an alloy it also counts how the atoms share the space.", "Our own script averages the atoms' charges, and gives any maximum of the density on a bond between two like atoms of a non-metal or metalloid to those atoms."], "caution": "The crystal's structure or ground state is in some doubt; see the notes after the results.", "values": {"mean_charges_e": {"Cs": 0.69, "Rb": 0.7, "Al": 1.89, "As": -1.99}, "mean_basin_volumes_Å3": {"Cs": 41.9, "Rb": 27.2, "Al": 8.6, "As": 45.5}}, "structure": {"cell": {"a": 7.968, "b": 15.682, "c": 6.771}, "sites": [["Cs", "8j", 0.2325, 0.3231, 0], ["Rb", "4a", 0, 0, 0.25], ["Al", "4b", 0.5, 0, 0.25], ["As", "8j", 0.1706, 0.585, 0]], "relaxed_in": "r²SCAN+rVV10", "starting_structure": "a calculated one from the Alexandria database"}, "ground_state": {"method": "r²SCAN+rVV10", "program": "our DFT code", "energy_above_hull_meV_per_atom": 1, "magnetic_order": "none"}, "notes_on_the_results": {"notes": ["The remaining notes are on the crystal's structure and ground state.", "At its size, the gap in r²SCAN+rVV10 is typically 20 to 40% too narrow, by our tests, and can be under half the real one."]}, "run_times": {"this_property": ["Our DFT code, r²SCAN+rVV10 single point with Bader charges (12 atoms, 96 k-points): 32 s on 4 vCPUs (AMD EPYC)."]}}